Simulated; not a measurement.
{"formula": "K3FeCl5", "space_group": "I422", "property": "effective masses", "method": {"name": "r²SCAN+U+rVV10 without spin–orbit coupling or phonons, as the bare bands' conductivity masses, averaged over each edge's carriers at 300 K", "program": "The DFT code and BoltzTraP2 26.3.1"}, "notes": ["A carrier's mass is the harmonic mean over directions.", "The distance to the next band is the least at one k-point, among the states within 0.1 eV of the edge.", "The moments are held in their order, which a real crystal may have lost at 300 K. Another order, even of nearly the same energy, can halve or double a heavy mass.", "Values are capped at 50 mₑ. A heavier mass is only rough, and the interpolation's noise can make it far too light.", "These masses can depend strongly on the U, and with the same U two codes differed by a quarter in one of our tests. Real carriers in such a crystal may hop as small polarons, which are left out.", "Coordinates of k are in the reciprocal axes of the conventional cell.", "The remaining notes are on the crystal's structure and ground state.", "In our tests on five chlorides and bromides, the gap in r²SCAN with a U was up to 1.5 eV too narrow.", "r²SCAN+U+rVV10 can choose the wrong magnetic order, or give one to a crystal that really has none.", "With a U, an order of the d orbitals can distort a crystal far more than it really does."], "caution": "Some of these results are doubtful; see the notes after them.", "values": {"electron_mass_mₑ": "over 50", "electron_masses_by_direction_mₑ": {"in the ab plane": "over 50", "along c": "over 50"}, "electron_density_of_states_mass_mₑ": 25, "effective_density_of_conduction_states_at_300_K_per_cm3": 3.1e+21, "conduction_bottom_at": "zone-boundary point k = (0, 0, 1)", "distance_to_the_next_conduction_band_of_its_spin_eV": 0.27, "hole_mass_mₑ": "over 50", "hole_masses_by_direction_mₑ": {"in the ab plane": "over 50", "along c": "over 50"}, "hole_density_of_states_mass_mₑ": 20, "effective_density_of_valence_states_at_300_K_per_cm3": 2.3e+21, "valence_top_at": "Γ", "distance_to_the_next_valence_band_of_its_spin_eV": 0.67}, "structure": {"cell": {"a": 8.268, "c": 14.194}, "sites": [["K", "2a", 0, 0, 0], ["K", "2b", 0, 0, 0.5], ["K", "8j", 0.1583, 0.6583, 0.25], ["Fe", "4c", 0, 0.5, 0], ["Cl", "4e", 0, 0, 0.266], ["Cl", "16k", 0.1429, 0.337, 0.1016]], "relaxed_in": "r²SCAN+U+rVV10 (U = 2.5 eV on Fe)", "starting_structure": "a calculated one from the Alexandria database"}, "ground_state": {"method": "r²SCAN+U+rVV10", "program": "dft", "energy_above_hull_meV_per_atom": 31, "magnetic_order": "antiferromagnetic", "kind_of_order_is_decided_in_this_method": false}, "notes_on_the_results": {"notes": ["The conduction band comes within 0.02 eV of its bottom at Γ too.", "Electrons, whose edge lies at the zone-boundary point k = (0, 0, 1): 540 mₑ in the ab plane and 4700 along c, with a harmonic mean of 770. Their band comes within 0.02 eV of that edge at Γ, where the gap counts as direct. Their density-of-states mass, with all bands and valleys, is 24.9 mₑ. At the edge's own wavevector, the next band of its spin lies 0.31 eV higher. Among the states within 0.1 eV of the edge, that vertical distance falls to about 0.27 eV.", "Holes, whose edge lies at Γ: 140 mₑ in the ab plane and 69 along c, with a harmonic mean of 100. Their density-of-states mass, with all bands and valleys, is 20.3 mₑ. At the edge's own wavevector, the next band of its spin lies 0.82 eV lower. Among the states within 0.1 eV of the edge, that vertical distance falls to about 0.67 eV.", "The remaining notes are on the crystal's structure and ground state.", "The crystal's relaxation began in space group I4/mcm with 18 atoms in the primitive cell, and didn't keep that symmetry.", "The magnetic order is undecided, since the lowest states are too close to rank with confidence."], "on_the_method": {"known_error": "We have no test on magnets or on bands as narrow as its electrons' and holes', whose masses depend strongly on the functional and the U, and whose real carriers often hop as small polarons."}}, "run_times": {"this_property": ["r²SCAN+U+rVV10 single point with band energies, 5 runs (18 atoms, 75 k-points, spin-polarised): from 14 s (bands at 1 k-point) to 3.5 min (bands at 320 k-points) on 16 vCPUs, summing to 6.7 min.", "BoltzTraP2, band interpolation and Boltzmann transport (18 atoms, 6 bands, 27 irreducible k-points): 2 s on 4 vCPUs (AMD EPYC).", "Together these used 1.8 vCPU-hours."]}}